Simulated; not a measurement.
{"formula": "Ba2Ti2Fe2As4O", "space_group": "I4/mmm", "property": "Bader charges", "method": {"name": "r²SCAN, with Bader's analysis of the density", "program": "our DFT code", "known_error": "In our tests on over 100 crystals, our DFT code's and VASP's mean charges of an element differed by 0.01 e in the median, and by about 0.3 e at most, in perchlorates, where our DFT code's match a calculation with all the electrons."}, "notes": ["Sites are numbered by element in the order of the structure's list, and are given only where an element's atoms differ by 0.05 e or more.", "A Bader charge is not an oxidation state: in a salt it's usually smaller, and in an alloy it also counts how the atoms share the space.", "Our own script averages the atoms' charges, and gives any maximum of the density on a bond between two like atoms of a non-metal or metalloid to those atoms.", "Electrons between the atoms, as in an electride, count as an atom's unless the density has a maximum there.", "The remaining notes are on the crystal's structure and ground state.", "In square sheets of Fe in tetrahedra, r²SCAN gives moments that are too large, and often a gap. Real crystals with such sheets are mostly metals, with smaller moments or, as in FeSe and LiFeAs, no magnetic order.", "r²SCAN can give a metal moments that are too large, or that the real one lacks, and can choose the wrong order."], "caution": "The crystal's structure or ground state is in some doubt; see the notes after the results.", "structure": {"cell": {"a": 4.032, "c": 27.969}, "sites": [["Ba", "4e", 0, 0, 0.1318], ["Ti", "4c", 0, 0.5, 0], ["Fe", "4d", 0, 0.5, 0.25], ["As", "4e", 0, 0, 0.2992], ["As", "4e", 0, 0, 0.4362], ["O", "2a", 0, 0, 0]], "relaxed_in": "r²SCAN", "starting_structure": "a measured one from the Crystallography Open Database"}, "values": {"mean_charges_e": {"Ba": 1.35, "Ti": 1.56, "Fe": 0.52, "As": -1.37, "O": -1.39}, "charges_of_unlike_sites_e": {"As1": -1.19, "As2": -1.55}, "mean_basin_volumes_Å3": {"Ba": 26.6, "Ti": 9.9, "Fe": 13.4, "As": 28.8, "O": 12.2}}, "ground_state": {"method": "r²SCAN", "program": "our DFT code", "energy_above_hull_meV_per_atom": 5, "magnetic_order": "antiferromagnetic"}, "notes_on_the_results": {"notes": ["The remaining notes are on the crystal's structure and ground state.", "In its magnetic order, a distortion strains the crystal by up to 1.3%, which is averaged out in the structure that is given."]}, "run_times": {"this_property": ["Our DFT code, r²SCAN single point with Bader charges (22 atoms, 200 k-points, spin-polarised): 3.3 min on 16 vCPUs (Intel Xeon)."]}}